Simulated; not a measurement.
{"formula": "NaMnO2", "space_group": "Pmmn", "property": "magnetocrystalline anisotropy and orbital moments", "method": {"name": "r²SCAN with spin–orbit coupling, in the projected form, by second variation", "program": "dft", "known_error": "Our tests hardly cover such a crystal, and so don't give its error. r²SCAN has no unique form for spins that can tilt. On 60 random magnets with small cells, in the DFT code but with older PAW data and coarser k-meshes, the spin–orbit part in its multicollinear form, which we trust less, differed from the projected form's by a median of 21%, and had the other sign for 6. In the projected form, second variation came within 10% of self-consistent runs for 56 of the 58 of those that had both."}, "notes": ["Spin–orbit coupling is added to the collinear state by second variation. In r²SCAN the spin moments within atomic spheres are Mn ±3.22 μB. This calculation leaves out the U, so its moments and gap differ from the ground state's. Without spin–orbit coupling, and on a rough k-mesh, the gap is about 1.9 eV.", "None of the insulators with first-row d³ or high-spin d⁵ ions that we set against measurement had a measured anisotropy over 0.3 meV per magnetic atom. Where the calculated one was larger, PBE and r²SCAN have differed by as much as a factor of two or three.", "The anisotropy is for 0 K, and includes the dipolar energy. We haven't tested the orbital moments against measurements.", "The remaining notes are on the crystal's structure and ground state.", "In our tests on oxides, the gap in r²SCAN with a U missed measured ones by 0.5 eV on average, and was about as often too wide as too narrow.", "r²SCAN+U can choose the wrong magnetic order, or give one to a crystal that really has none."], "caution": "Some of these results are doubtful; see the notes after them.", "values": {"anisotropy_constant_MJ_per_m3": 2.27, "anisotropy_energy_meV_per_magnetic_atom": 0.61, "easy_axis": "[0.09 1 0]", "hard_axis": "[1 −0.03 0]", "direction_is_clear_of_the_known_error": null, "orbital_moments_μB": {"spins along [0.09 1 0]": {"Mn": -0.018}, "spins along c": {"Mn": 0.0}}}, "structure": {"origin_choice": 2, "cell": {"a": 2.865, "b": 4.772, "c": 6.306}, "sites": [["Na", "2a", 0.25, 0.25, 0.122], ["Mn", "2a", 0.25, 0.25, 0.6238], ["O", "2b", 0.25, 0.75, 0.1727], ["O", "2b", 0.25, 0.75, 0.5839]], "relaxed_in": "r²SCAN+U (U = 1.7 eV on Mn)", "starting_structure": "a measured one from the Crystallography Open Database"}, "ground_state": {"method": "r²SCAN+U", "program": "dft", "energy_above_hull_meV_per_atom": 0, "magnetic_order": "antiferromagnetic"}, "notes_on_the_results": {"notes": ["In the calculated order, spins are opposed in all of the Mn–Mn pairs at 2.87 Å and in half at 3.19 Å. The real crystal's pattern can be another.", "These values may be far off, even in sign, since it is an insulator whose Mn has 4 of one spin's d orbitals, and none of the other's, over 80% full.", "The easiest direction comes out as [0.09 1 0]. Spins along c cost 0.61 meV per magnetic atom more, and along [1 −0.03 0], the hardest, 0.68. The barrier between the first two is K = 2.27 MJ/m³. The order has less symmetry than the crystal, and these directions are for one of its domains.", "In meV per magnetic atom, the energy along c less that along [0.09 1 0] is made of +0.62 from spin–orbit coupling in second variation and +0.00 from the dipolar fields between the atoms (without a sample's shape). Half the change in each element's spin–orbit energy is Na +0.00, Mn +0.64, O −0.02. That splits what two elements cause together equally between them, and would add up to the first part if second order were exact.", "Orbital moments are means over a site's atoms, projected on orthogonalised (Löwdin) atomic orbitals, in second variation, and positive where parallel to the atom's spin.", "The dipolar part is summed over the spin density of the run without spin–orbit coupling. It leaves out each atom's field on itself, taking an atom to be all the points that lie nearest to it. With touching spheres as the atoms, it would be +0.02 meV per magnetic atom, in place of +0.00.", "In its projected form, r²SCAN sees the spin density only along the direction that is being tested, so a tilt of the spins away from that direction has no exchange field.", "The finest k-mesh has 480 points, with a smearing of 0.05 eV. The directions are compared by their free energies at that smearing. The PAW data and the cutoff, of 594 eV, are the defaults of the DFT code."]}, "run_times": {"this_property": ["r²SCAN single point (16 atoms, 60 k-points, spin-polarised): 16 s on 4 vCPUs (Intel Xeon).", "NumPy and SciPy, dipolar sum over the spin density: 8 s on 4 vCPUs (Intel Xeon).", "r²SCAN single point with force-theorem magnetic anisotropy, continued from the converged state (16 atoms, 60 k-points, 480-point k-mesh for the non-self-consistent bands, spin-polarised): 4.3 min on 4 vCPUs (Intel Xeon).", "Together these used 19 vCPU-minutes."]}}